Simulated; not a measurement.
{"series": "X–H + H on an anion → bare X + H₂, in a cell of charge +1 (X is the site's own atom), at the dangling bond that H107 leaves in a stack of SiO₂ on relaxed Si₀.₇₅Ge₀.₂₅(001), and in stacks of the same bonding, by the channel's share of Ge", "what_changes": "the channel's share of Ge", "about": "These values are gathered from the members' own records, and the series may have further members that aren't given here. A pair of members is compared in the methods that have both. The methods disagree on it if two put it in opposite orders, each by more than any stated margin, and it's otherwise too close to tell if one is within that margin. Signs are counted likewise. A percentage is null where the mean size is within the margin. Agreement between methods doesn't show that they're right.", "quantities": [{"quantity": "the barrier from the start, in eV", "methods_and_checks": [{"for": ["25%: a dangling bond on Ge, backed by two Si and one Ge, with Si₀.₇₅Ge₀.₂₅"], "about": "Plane-wave PAW DFT, with waves that fade out about a cutoff of 510 eV and end at 561, the one k-point (¼, ¼, ¼) and 0.01 eV of Gaussian smearing. A learned potential proposed each route, and r²SCAN and HSE06 each relaxed its ends and its elastic band, unless a member's note says otherwise. The other hybrids are single points on HSE06's path, and the other functionals on r²SCAN's. Each member has its own lowest route, so the partner atoms can differ, as well as what the series changes. A route has a start and an end. Each is this route's own local minimum, with the reactants or the products side by side, and their lowest form can lie well under it. A site alone was relaxed once from the clean stack's structure, with no search for lower forms. Against 10 measured activation energies of H₂'s reaction with dangling bonds and of the H's loss, with zero-point terms, HSE06 was 0.35 eV off on average (16% of their size). That missed our marks, but beat predicting no change between like cases. The others' mean misses were: HISS 0.36 eV (17%), r²SCAN 0.39 eV (18%). At the Si and Ge of a channel, its barriers counted from H₂ in the gas were on average 0.33 eV too low (21%), and its energies to free an H atom 0.48 eV too high (18%). Some of the measured barriers count from H₂ dissolved in the oxide, which could move that first error by 0.1 eV (6%) either way. Those are all in Si, SiGe, SiC or SiO₂, and no other material's, passivant's or step's energy was checked. On SiO₂ on relaxed Si₀.₇₅Ge₀.₂₅(001): The alloy's order has two planes of pure Si and two of half Ge in turn, which a trend with depth will follow."}, {"for": ["50%: a dangling bond on Ge, backed by two Si and one Ge, with Si₀.₅Ge₀.₅"], "about": "Plane-wave PAW DFT, with waves that fade out about a cutoff of 510 eV and end at 561, the one k-point (¼, ¼, ¼) and 0.01 eV of Gaussian smearing. A learned potential proposed each route, and r²SCAN and HSE06 each relaxed its ends and its elastic band, unless a member's note says otherwise. The other hybrids are single points on HSE06's path, and the other functionals on r²SCAN's. Each member has its own lowest route, so the partner atoms can differ, as well as what the series changes. A route has a start and an end. Each is this route's own local minimum, with the reactants or the products side by side, and their lowest form can lie well under it. A site alone was relaxed once from the clean stack's structure, with no search for lower forms. Against 10 measured activation energies of H₂'s reaction with dangling bonds and of the H's loss, with zero-point terms, HSE06 was 0.35 eV off on average (16% of their size). That missed our marks, but beat predicting no change between like cases. The others' mean misses were: HISS 0.36 eV (17%), r²SCAN 0.39 eV (18%). At the Si and Ge of a channel, its barriers counted from H₂ in the gas were on average 0.33 eV too low (21%), and its energies to free an H atom 0.48 eV too high (18%). Some of the measured barriers count from H₂ dissolved in the oxide, which could move that first error by 0.1 eV (6%) either way. Those are all in Si, SiGe, SiC or SiO₂, and no other material's, passivant's or step's energy was checked. For SiO₂ on relaxed Si₀.₅Ge₀.₅(001), the HSE06 barrier for electrons from Si₀.₅Ge₀.₅ into amorphous SiO₂, as a mean over its interfaces, is 0.82 eV (27%) under one laboratory's measurement. "}, {"for": ["75%: a dangling bond on Ge, backed by two Si and one Ge, with Si₀.₂₅Ge₀.₇₅"], "about": "Plane-wave PAW DFT, with waves that fade out about a cutoff of 510 eV and end at 561, the one k-point (¼, ¼, ¼) and 0.01 eV of Gaussian smearing. A learned potential proposed each route, and r²SCAN and HSE06 each relaxed its ends and its elastic band, unless a member's note says otherwise. The other hybrids are single points on HSE06's path, and the other functionals on r²SCAN's. Each member has its own lowest route, so the partner atoms can differ, as well as what the series changes. A route has a start and an end. Each is this route's own local minimum, with the reactants or the products side by side, and their lowest form can lie well under it. A site alone was relaxed once from the clean stack's structure, with no search for lower forms. Against 10 measured activation energies of H₂'s reaction with dangling bonds and of the H's loss, with zero-point terms, HSE06 was 0.35 eV off on average (16% of their size). That missed our marks, but beat predicting no change between like cases. The others' mean misses were: HISS 0.36 eV (17%), r²SCAN 0.39 eV (18%). At the Si and Ge of a channel, its barriers counted from H₂ in the gas were on average 0.33 eV too low (21%), and its energies to free an H atom 0.48 eV too high (18%). Some of the measured barriers count from H₂ dissolved in the oxide, which could move that first error by 0.1 eV (6%) either way. Those are all in Si, SiGe, SiC or SiO₂, and no other material's, passivant's or step's energy was checked. For SiO₂ on relaxed Si₀.₂₅Ge₀.₇₅(001), the HSE06 barrier for electrons from Si₀.₂₅Ge₀.₇₅ into amorphous SiO₂, as a mean over its interfaces, is 0.81 eV (26%) under one laboratory's measurement. On SiO₂ on relaxed Si₀.₂₅Ge₀.₇₅(001): The alloy's order has two planes of pure Ge and two of half Ge in turn, which a trend with depth will follow."}], "members": [{"member": "25%: a dangling bond on Ge, backed by two Si and one Ge, with Si₀.₇₅Ge₀.₂₅", "note": "In r²SCAN another route's start, with the reactants placed otherwise, lies 0.13 eV under this one's, so the barrier from there is that much higher.", "HSE06": 0.13, "HISS": 0.22, "r²SCAN": 0.05}, {"member": "50%: a dangling bond on Ge, backed by two Si and one Ge, with Si₀.₅Ge₀.₅", "note": "In r²SCAN another route's start, with the reactants placed otherwise, lies 0.08 eV under this one's, so the barrier from there is that much higher.", "HSE06": 0.14, "HISS": 0.24, "r²SCAN": 0.06}, {"member": "75%: a dangling bond on Ge, backed by two Si and one Ge, with Si₀.₂₅Ge₀.₇₅", "note": "In r²SCAN another route's start, with the reactants placed otherwise, lies 0.17 eV under this one's, so the barrier from there is that much higher.", "HSE06": 0.15, "HISS": 0.25, "r²SCAN": 0.07}], "agreement": {"margin": 0.05, "all methods": {"on_each_member's_sign": {"agree": 2, "disagree": 0, "too_close_to_tell": 1}, "on_each_pair's_order": {"agree": 0, "disagree": 0, "too_close_to_tell": 3}}, "HISS against HSE06": {"on_each_member's_sign": {"agree": 3, "disagree": 0}, "on_each_pair's_order": {"agree": 0, "disagree": 0, "too_close_to_tell": 3}, "mean_difference": 0.0967, "mean_absolute_difference_as_percent_of_the_mean_size": 69.0, "mean_absolute_difference_in_changes_between_members_as_percent_of_their_mean_size": null}, "r²SCAN against HSE06": {"on_each_member's_sign": {"agree": 2, "disagree": 0, "too_close_to_tell": 1}, "on_each_pair's_order": {"agree": 0, "disagree": 0, "too_close_to_tell": 3}, "mean_difference": -0.08, "mean_absolute_difference_as_percent_of_the_mean_size": 57.1, "mean_absolute_difference_in_changes_between_members_as_percent_of_their_mean_size": null}}}, {"quantity": "the reverse barrier, in eV", "methods_and_checks": [{"for": ["25%: a dangling bond on Ge, backed by two Si and one Ge, with Si₀.₇₅Ge₀.₂₅"], "about": "Plane-wave PAW DFT, with waves that fade out about a cutoff of 510 eV and end at 561, the one k-point (¼, ¼, ¼) and 0.01 eV of Gaussian smearing. A learned potential proposed each route, and r²SCAN and HSE06 each relaxed its ends and its elastic band, unless a member's note says otherwise. The other hybrids are single points on HSE06's path, and the other functionals on r²SCAN's. Each member has its own lowest route, so the partner atoms can differ, as well as what the series changes. A route has a start and an end. Each is this route's own local minimum, with the reactants or the products side by side, and their lowest form can lie well under it. A site alone was relaxed once from the clean stack's structure, with no search for lower forms. Against 10 measured activation energies of H₂'s reaction with dangling bonds and of the H's loss, with zero-point terms, HSE06 was 0.35 eV off on average (16% of their size). That missed our marks, but beat predicting no change between like cases. The others' mean misses were: HISS 0.36 eV (17%), r²SCAN 0.39 eV (18%). At the Si and Ge of a channel, its barriers counted from H₂ in the gas were on average 0.33 eV too low (21%), and its energies to free an H atom 0.48 eV too high (18%). Some of the measured barriers count from H₂ dissolved in the oxide, which could move that first error by 0.1 eV (6%) either way. Those are all in Si, SiGe, SiC or SiO₂, and no other material's, passivant's or step's energy was checked. On SiO₂ on relaxed Si₀.₇₅Ge₀.₂₅(001): The alloy's order has two planes of pure Si and two of half Ge in turn, which a trend with depth will follow."}, {"for": ["50%: a dangling bond on Ge, backed by two Si and one Ge, with Si₀.₅Ge₀.₅"], "about": "Plane-wave PAW DFT, with waves that fade out about a cutoff of 510 eV and end at 561, the one k-point (¼, ¼, ¼) and 0.01 eV of Gaussian smearing. A learned potential proposed each route, and r²SCAN and HSE06 each relaxed its ends and its elastic band, unless a member's note says otherwise. The other hybrids are single points on HSE06's path, and the other functionals on r²SCAN's. Each member has its own lowest route, so the partner atoms can differ, as well as what the series changes. A route has a start and an end. Each is this route's own local minimum, with the reactants or the products side by side, and their lowest form can lie well under it. A site alone was relaxed once from the clean stack's structure, with no search for lower forms. Against 10 measured activation energies of H₂'s reaction with dangling bonds and of the H's loss, with zero-point terms, HSE06 was 0.35 eV off on average (16% of their size). That missed our marks, but beat predicting no change between like cases. The others' mean misses were: HISS 0.36 eV (17%), r²SCAN 0.39 eV (18%). At the Si and Ge of a channel, its barriers counted from H₂ in the gas were on average 0.33 eV too low (21%), and its energies to free an H atom 0.48 eV too high (18%). Some of the measured barriers count from H₂ dissolved in the oxide, which could move that first error by 0.1 eV (6%) either way. Those are all in Si, SiGe, SiC or SiO₂, and no other material's, passivant's or step's energy was checked. For SiO₂ on relaxed Si₀.₅Ge₀.₅(001), the HSE06 barrier for electrons from Si₀.₅Ge₀.₅ into amorphous SiO₂, as a mean over its interfaces, is 0.82 eV (27%) under one laboratory's measurement. "}, {"for": ["75%: a dangling bond on Ge, backed by two Si and one Ge, with Si₀.₂₅Ge₀.₇₅"], "about": "Plane-wave PAW DFT, with waves that fade out about a cutoff of 510 eV and end at 561, the one k-point (¼, ¼, ¼) and 0.01 eV of Gaussian smearing. A learned potential proposed each route, and r²SCAN and HSE06 each relaxed its ends and its elastic band, unless a member's note says otherwise. The other hybrids are single points on HSE06's path, and the other functionals on r²SCAN's. Each member has its own lowest route, so the partner atoms can differ, as well as what the series changes. A route has a start and an end. Each is this route's own local minimum, with the reactants or the products side by side, and their lowest form can lie well under it. A site alone was relaxed once from the clean stack's structure, with no search for lower forms. Against 10 measured activation energies of H₂'s reaction with dangling bonds and of the H's loss, with zero-point terms, HSE06 was 0.35 eV off on average (16% of their size). That missed our marks, but beat predicting no change between like cases. The others' mean misses were: HISS 0.36 eV (17%), r²SCAN 0.39 eV (18%). At the Si and Ge of a channel, its barriers counted from H₂ in the gas were on average 0.33 eV too low (21%), and its energies to free an H atom 0.48 eV too high (18%). Some of the measured barriers count from H₂ dissolved in the oxide, which could move that first error by 0.1 eV (6%) either way. Those are all in Si, SiGe, SiC or SiO₂, and no other material's, passivant's or step's energy was checked. For SiO₂ on relaxed Si₀.₂₅Ge₀.₇₅(001), the HSE06 barrier for electrons from Si₀.₂₅Ge₀.₇₅ into amorphous SiO₂, as a mean over its interfaces, is 0.81 eV (26%) under one laboratory's measurement. On SiO₂ on relaxed Si₀.₂₅Ge₀.₇₅(001): The alloy's order has two planes of pure Ge and two of half Ge in turn, which a trend with depth will follow."}], "members": [{"member": "25%: a dangling bond on Ge, backed by two Si and one Ge, with Si₀.₇₅Ge₀.₂₅", "note": "In r²SCAN another route's start, with the reactants placed otherwise, lies 0.13 eV under this one's, so the barrier from there is that much higher.", "HSE06": 0.34, "HISS": 0.37, "r²SCAN": 0.33}, {"member": "50%: a dangling bond on Ge, backed by two Si and one Ge, with Si₀.₅Ge₀.₅", "note": "In r²SCAN another route's start, with the reactants placed otherwise, lies 0.08 eV under this one's, so the barrier from there is that much higher.", "HSE06": 0.39, "HISS": 0.42, "r²SCAN": 0.41}, {"member": "75%: a dangling bond on Ge, backed by two Si and one Ge, with Si₀.₂₅Ge₀.₇₅", "note": "In r²SCAN another route's start, with the reactants placed otherwise, lies 0.17 eV under this one's, so the barrier from there is that much higher.", "HSE06": 0.42, "HISS": 0.45, "r²SCAN": 0.43}], "agreement": {"margin": 0.05, "all methods": {"on_each_member's_sign": {"agree": 3, "disagree": 0}, "on_each_pair's_order": {"agree": 1, "disagree": 0, "too_close_to_tell": 2}}, "HISS against HSE06": {"on_each_member's_sign": {"agree": 3, "disagree": 0}, "on_each_pair's_order": {"agree": 1, "disagree": 0, "too_close_to_tell": 2}, "mean_difference": 0.03, "mean_absolute_difference_as_percent_of_the_mean_size": 7.8, "mean_absolute_difference_in_changes_between_members_as_percent_of_their_mean_size": 0.0}, "r²SCAN against HSE06": {"on_each_member's_sign": {"agree": 3, "disagree": 0}, "on_each_pair's_order": {"agree": 1, "disagree": 0, "too_close_to_tell": 2}, "mean_difference": 0.00667, "mean_absolute_difference_as_percent_of_the_mean_size": 3.5, "mean_absolute_difference_in_changes_between_members_as_percent_of_their_mean_size": 37.5}}}, {"quantity": "the reaction energy, in eV", "methods_and_checks": [{"for": ["25%: a dangling bond on Ge, backed by two Si and one Ge, with Si₀.₇₅Ge₀.₂₅"], "about": "Plane-wave PAW DFT, with waves that fade out about a cutoff of 510 eV and end at 561, the one k-point (¼, ¼, ¼) and 0.01 eV of Gaussian smearing. A learned potential proposed each route, and r²SCAN and HSE06 each relaxed its ends and its elastic band, unless a member's note says otherwise. The other hybrids are single points on HSE06's path, and the other functionals on r²SCAN's. Each member has its own lowest route, so the partner atoms can differ, as well as what the series changes. A route has a start and an end. Each is this route's own local minimum, with the reactants or the products side by side, and their lowest form can lie well under it. A site alone was relaxed once from the clean stack's structure, with no search for lower forms. Against 10 measured activation energies of H₂'s reaction with dangling bonds and of the H's loss, with zero-point terms, HSE06 was 0.35 eV off on average (16% of their size). That missed our marks, but beat predicting no change between like cases. The others' mean misses were: HISS 0.36 eV (17%), r²SCAN 0.39 eV (18%). At the Si and Ge of a channel, its barriers counted from H₂ in the gas were on average 0.33 eV too low (21%), and its energies to free an H atom 0.48 eV too high (18%). Some of the measured barriers count from H₂ dissolved in the oxide, which could move that first error by 0.1 eV (6%) either way. Those are all in Si, SiGe, SiC or SiO₂, and no other material's, passivant's or step's energy was checked. On SiO₂ on relaxed Si₀.₇₅Ge₀.₂₅(001): The alloy's order has two planes of pure Si and two of half Ge in turn, which a trend with depth will follow."}, {"for": ["50%: a dangling bond on Ge, backed by two Si and one Ge, with Si₀.₅Ge₀.₅"], "about": "Plane-wave PAW DFT, with waves that fade out about a cutoff of 510 eV and end at 561, the one k-point (¼, ¼, ¼) and 0.01 eV of Gaussian smearing. A learned potential proposed each route, and r²SCAN and HSE06 each relaxed its ends and its elastic band, unless a member's note says otherwise. The other hybrids are single points on HSE06's path, and the other functionals on r²SCAN's. Each member has its own lowest route, so the partner atoms can differ, as well as what the series changes. A route has a start and an end. Each is this route's own local minimum, with the reactants or the products side by side, and their lowest form can lie well under it. A site alone was relaxed once from the clean stack's structure, with no search for lower forms. Against 10 measured activation energies of H₂'s reaction with dangling bonds and of the H's loss, with zero-point terms, HSE06 was 0.35 eV off on average (16% of their size). That missed our marks, but beat predicting no change between like cases. The others' mean misses were: HISS 0.36 eV (17%), r²SCAN 0.39 eV (18%). At the Si and Ge of a channel, its barriers counted from H₂ in the gas were on average 0.33 eV too low (21%), and its energies to free an H atom 0.48 eV too high (18%). Some of the measured barriers count from H₂ dissolved in the oxide, which could move that first error by 0.1 eV (6%) either way. Those are all in Si, SiGe, SiC or SiO₂, and no other material's, passivant's or step's energy was checked. For SiO₂ on relaxed Si₀.₅Ge₀.₅(001), the HSE06 barrier for electrons from Si₀.₅Ge₀.₅ into amorphous SiO₂, as a mean over its interfaces, is 0.82 eV (27%) under one laboratory's measurement. "}, {"for": ["75%: a dangling bond on Ge, backed by two Si and one Ge, with Si₀.₂₅Ge₀.₇₅"], "about": "Plane-wave PAW DFT, with waves that fade out about a cutoff of 510 eV and end at 561, the one k-point (¼, ¼, ¼) and 0.01 eV of Gaussian smearing. A learned potential proposed each route, and r²SCAN and HSE06 each relaxed its ends and its elastic band, unless a member's note says otherwise. The other hybrids are single points on HSE06's path, and the other functionals on r²SCAN's. Each member has its own lowest route, so the partner atoms can differ, as well as what the series changes. A route has a start and an end. Each is this route's own local minimum, with the reactants or the products side by side, and their lowest form can lie well under it. A site alone was relaxed once from the clean stack's structure, with no search for lower forms. Against 10 measured activation energies of H₂'s reaction with dangling bonds and of the H's loss, with zero-point terms, HSE06 was 0.35 eV off on average (16% of their size). That missed our marks, but beat predicting no change between like cases. The others' mean misses were: HISS 0.36 eV (17%), r²SCAN 0.39 eV (18%). At the Si and Ge of a channel, its barriers counted from H₂ in the gas were on average 0.33 eV too low (21%), and its energies to free an H atom 0.48 eV too high (18%). Some of the measured barriers count from H₂ dissolved in the oxide, which could move that first error by 0.1 eV (6%) either way. Those are all in Si, SiGe, SiC or SiO₂, and no other material's, passivant's or step's energy was checked. For SiO₂ on relaxed Si₀.₂₅Ge₀.₇₅(001), the HSE06 barrier for electrons from Si₀.₂₅Ge₀.₇₅ into amorphous SiO₂, as a mean over its interfaces, is 0.81 eV (26%) under one laboratory's measurement. On SiO₂ on relaxed Si₀.₂₅Ge₀.₇₅(001): The alloy's order has two planes of pure Ge and two of half Ge in turn, which a trend with depth will follow."}], "members": [{"member": "25%: a dangling bond on Ge, backed by two Si and one Ge, with Si₀.₇₅Ge₀.₂₅", "note": "In r²SCAN another route's start, with the reactants placed otherwise, lies 0.13 eV under this one's, so the barrier from there is that much higher.", "HSE06": -0.21, "HISS": -0.15, "r²SCAN": -0.28}, {"member": "50%: a dangling bond on Ge, backed by two Si and one Ge, with Si₀.₅Ge₀.₅", "note": "In r²SCAN another route's start, with the reactants placed otherwise, lies 0.08 eV under this one's, so the barrier from there is that much higher.", "HSE06": -0.25, "HISS": -0.19, "r²SCAN": -0.35}, {"member": "75%: a dangling bond on Ge, backed by two Si and one Ge, with Si₀.₂₅Ge₀.₇₅", "note": "In r²SCAN another route's start, with the reactants placed otherwise, lies 0.17 eV under this one's, so the barrier from there is that much higher.", "HSE06": -0.27, "HISS": -0.2, "r²SCAN": -0.36}], "agreement": {"margin": 0.05, "all methods": {"on_each_member's_sign": {"agree": 3, "disagree": 0}, "on_each_pair's_order": {"agree": 0, "disagree": 0, "too_close_to_tell": 3}}, "HISS against HSE06": {"on_each_member's_sign": {"agree": 3, "disagree": 0}, "on_each_pair's_order": {"agree": 0, "disagree": 0, "too_close_to_tell": 3}, "mean_difference": 0.0633, "mean_absolute_difference_as_percent_of_the_mean_size": 26.0, "mean_absolute_difference_in_changes_between_members_as_percent_of_their_mean_size": null}, "r²SCAN against HSE06": {"on_each_member's_sign": {"agree": 3, "disagree": 0}, "on_each_pair's_order": {"agree": 1, "disagree": 0, "too_close_to_tell": 2}, "mean_difference": -0.0867, "mean_absolute_difference_as_percent_of_the_mean_size": 35.6, "mean_absolute_difference_in_changes_between_members_as_percent_of_their_mean_size": null}}}]}